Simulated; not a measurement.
{"formula": "ZnPdRh2O6", "space_group": "Cmmm", "property": "magnetic ordering temperature, exchange couplings and magnons", "method": {"name": "r²SCAN linear response, with a classical Monte Carlo", "program": "The DFT code and UppASD 6.0.2"}, "notes": ["These values belong to the calculated collinear order, which may well not be the real one, and another order would have others.", "The spins are turned slightly, with all the electrons free to relax, and the energy is mapped on E = −Σ J e·e over pairs of unit vectors, so a positive J favours parallel spins.", "The Curie–Weiss temperature is much rougher than an ordering temperature, and can have the wrong sign where couplings compete.", "A coupling's neighbours are the number of such pairs that an atom of its first site has, on average.", "An element's sites are numbered as they come in the structure.", "The remaining notes are on the crystal's structure and ground state.", "Without a U, r²SCAN can turn an insulating oxide or halide with moments into a metal.", "r²SCAN can give a metal moments that are too large, or that the real one lacks, and can choose the wrong order."], "caution": "Some of these results are doubtful; see the notes after them.", "structure": {"cell": {"a": 7.139, "b": 9.954, "c": 3.087}, "sites": [["Zn", "2a", 0, 0, 0], ["Pd", "2b", 0.5, 0, 0], ["Rh", "4f", 0.25, 0.25, 0.5], ["O", "4j", 0, 0.1491, 0.5], ["O", "8p", 0.1972, 0.3666, 0]], "relaxed_in": "r²SCAN", "starting_structure": "a calculated one from the Open Quantum Materials Database"}, "values": {"curie_temperature_K": 180, "mean_field_temperature_K": 229, "curie_weiss_temperature_K": 229, "model_keeps_the_order": true, "magnon_bandwidth_meV": 226, "spin_wave_stiffness_meV_Å2": 549, "exchange_stiffness_pJ_per_m": 3.4, "mean_spins_with_what_they_induce_μB": {"Rh": 0.84}, "chief_couplings": [{"pair": "Rh–Rh", "distance_Å": 3.09, "neighbours": 2, "J_meV": 13.4}, {"pair": "Rh–Rh", "distance_Å": 3.57, "neighbours": 2, "J_meV": 3.8}, {"pair": "Rh–Rh", "distance_Å": 4.72, "neighbours": 4, "J_meV": 2.7}, {"pair": "Rh–Rh", "distance_Å": 4.98, "neighbours": 2, "J_meV": 1.1}, {"pair": "Rh–Rh", "distance_Å": 6.12, "neighbours": 2, "J_meV": 1.6}, {"pair": "Rh–Rh", "distance_Å": 6.12, "neighbours": 2, "J_meV": 0.4}, {"pair": "Rh–Rh", "distance_Å": 6.17, "neighbours": 2, "J_meV": -1.3}, {"pair": "Rh–Rh", "distance_Å": 6.86, "neighbours": 4, "J_meV": 1.1}, {"pair": "Rh–Rh", "distance_Å": 6.86, "neighbours": 4, "J_meV": 0.2}]}, "ground_state": {"method": "r²SCAN", "program": "dft", "energy_above_hull_meV_per_atom": 72, "magnetic_order": "ferromagnetic"}, "notes_on_the_results": {"notes": ["An oxide or a halide without a gap is often a false metal, whose couplings can be far from the real crystal's.", "In this calculation it is a metal. The moments on O1 (0.10 μB) and O2 (0.11 μB) count as induced, and not as spins. Induced moments are by Hirshfeld's partitioning.", "All of one atom's couplings add up to: Rh +59.1 meV. The model fades them out between 12 and 24 Å, and each sum is of the faded ones, though the chief couplings are given whole.", "In the model this order is stable against every small turn, so no spiral, canting or other order lies lower.", "Moments this small change their size as they turn, which the model leaves out, so the temperatures may be wrong by a factor of two or more.", "The magnons are from linear spin-wave theory without anisotropy. Their stiffness is the geometric mean of three principal values that run from 430 to 880 meV Å². The higher magnons would be broadened by the electrons' spin flips. The model holds these small moments at a fixed size, so its magnons may be far off.", "The response is on a k-mesh of 1,024 points, with a smearing of 0.1 eV.", "A metal's distant couplings converge slowly. In our test on 142 metals of up to 16 atoms, by the force theorem, a k-mesh 1.5 times as fine, with the couplings faded out by 36 Å, changed the mean-field temperature by a median 1%. It changed those stiffnesses and magnon speeds that we would give as values by a median 3%, and one in ten by over 14%, and it reversed the order's stability against small turns in 9 of the metals.", "The remaining notes are on the crystal's structure and ground state.", "The ground state leaves out spin–orbit coupling, which is strong on Rh, and can change or remove the moments, and with them the order and any gap."]}, "run_times": {"this_property": ["r²SCAN single point (10 atoms, 144 k-points, spin-polarised, light settings): 10 s on 4 vCPUs (AMD EPYC).", "r²SCAN single point with exchange couplings (10 atoms, 1,024 k-points, spin-polarised): 7.0 min on 8 vCPUs (Intel Xeon).", "UppASD, classical Heisenberg Monte Carlo temperature scan with the model's ground state and spin waves (2 spins and 1,058 couplings per cell, supercells of some thousands of spins): 5.4 min on 2 vCPUs (AMD EPYC).", "Together these used 67 vCPU-minutes."]}}